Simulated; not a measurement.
{"formula": "GeSi", "space_group": "F-43m", "property": "a dopant's or impurity's charge states, levels and formation energy", "of": {"defect": "Bi on Si's site"}, "series": ["Guests on Si's site in GeSi (F-43m)", "Bi on Si's site in different crystals"], "results": {"r²SCAN": {"method": {"name": "r²SCAN supercell at one k-point, searched from several starting structures in PBEsol, corrected for its size, and set against HSE06's band edges, with the energies of the states that are stable or nearly so from a larger supercell of 128 atoms at four k-points", "program": "VASP 6.6.1 for the supercells and the alignment of the band edges, and our DFT code for the host's permittivities, gap in HSE06 and competing phases, with our own scripts for the search, the relaxations and the size correction", "known_error": "As it's run here, 16 levels of single donors were 0.12 eV from measured ones on average, or 39% of their mean depth. It gave no value for 4 more, which may be the harder ones. The tests of the method as it's run here weren't blind: the calculation, and our rules for which values count, were refined after results on those cases had been seen, though nothing was fitted to them. With earlier builds and no larger supercell, a blind test missed our pass mark on 20 donors, whose depths were 0.15 eV from measured ones on average (75% of the mean depth). Formation energies were checked only for 8 interstitial 3d metals in Si, and were 0.43 eV (16%) from measured ones on average, and mostly too low.", "formation_energies": "They are VASP's, all lowered by 0.04 eV, which is our DFT code's difference from it on single points at a charge of +1, each with its own elements. That is because VASP's PAW files here are lighter."}, "values": {"host_band_gap_in_HSE06_eV": 1.09, "stable_charges": [1, 0], "transition_levels": [{"charges": "+1/0", "rests_on": "a hydrogen-like model with r²SCAN's band mass", "above_valence_band_eV": 1.07, "below_conduction_band_eV": 0.02, "kind": "shallow donor"}], "formation_energy_with_fermi_level_at_valence_band_top_eV": {"+1": 0.78, "0": 1.85, "-1": 2.94}, "formation_energy_with_fermi_level_in_mid_gap_eV": 1.32, "growth_for_these_energies": {"favours_the_defect": "most", "chemical_potentials_from_elements_at_0_K_eV": {"Bi": 0.0, "Si": 0.0}, "in_equilibrium_with": ["the phases into which the crystal would decompose, in its place", "elemental Bi", "elemental Si"]}}, "bader_charges": {"method": "Bader's partition of r²SCAN's density in our DFT code, on VASP's structures and spins, in units of e. They are usually much smaller than formal charges.", "by_the_cell's_charge": {"+1": {"guest": 0.05, "atom_that_it_replaces": 0.34, "nearest_neighbours": [{"element": "Ge", "count": 4, "mean_charge": -0.36, "in_the_perfect_crystal": -0.34}]}}}, "second_code": {"method": "Our DFT code repeated the stable states in r²SCAN as single points on VASP's structures and spins, with its own PAW files and its own energies of the elements. It then searched each for a lower electronic state, with the spin free and the atoms held. The structures, the band edges, any change in a larger supercell and any hydrogen-like estimate are taken from the first calculation, so those aren't checked.", "formation_energy_from_the_elements_in_mid_gap": {"VASP_eV": 1.36, "dft_eV": 1.32, "difference_as_percent": -2.7}, "search_by_charge": {"+1": "It found no state more than 0.05 eV lower."}}}, "HSE06": {"method": {"name": "HSE06 supercell at one k-point, with the atoms relaxed from where r²SCAN left them after a search in PBEsol, and corrected for its size, with r²SCAN's changes of energy in a larger supercell of 128 atoms at four k-points", "program": "Our DFT code, after the semilocal runs in VASP 6.6.1, with our own scripts for the search, the relaxations and the size correction", "known_error": "As it's run here, 19 levels of single donors were 0.10 eV from measured ones on average, or 32% of their mean depth. It gave no value for 1 more, which may be the harder ones. The tests of the method as it's run here weren't blind: the calculation, and our rules for which values count, were refined after results on those cases had been seen, though nothing was fitted to them. With an earlier build of VASP, no larger supercell and the atoms held, a blind test missed our pass mark on 20 donors, whose depths were 0.13 eV from measured ones on average (59% of the mean depth)."}, "values": {"host_band_gap_eV": 1.09, "stable_charges": [1, 0], "transition_levels": [{"charges": "+1/0", "rests_on": "a hydrogen-like model with r²SCAN's band mass", "above_valence_band_eV": 1.07, "below_conduction_band_eV": 0.02, "kind": "shallow donor"}]}}, "DD-RSH-CAM": {"method": {"name": "DD-RSH-CAM supercell at one k-point, with the atoms relaxed from where r²SCAN left them after a search in PBEsol, and corrected for its size, with r²SCAN's changes of energy in a larger supercell of 128 atoms at four k-points", "program": "Our DFT code, after the semilocal runs in VASP 6.6.1, with our own scripts for the search, the relaxations and the size correction", "known_error": "As it's run here, 20 levels of single donors were 0.15 eV from measured ones on average, or 50% of their mean depth, and mostly too deep. The tests of the method as it's run here weren't blind: the calculation, and our rules for which values count, were refined after results on those cases had been seen, though nothing was fitted to them. With an earlier build of VASP, no larger supercell and the atoms held, a blind test missed our pass mark on 17 donors, whose depths were 0.19 eV from measured ones on average (79% of the mean depth)."}, "values": {"host_band_gap_eV": 1.01, "stable_charges": [1, 0], "transition_levels": [{"charges": "+1/0", "rests_on": "a hydrogen-like model with r²SCAN's band mass", "above_valence_band_eV": 0.99, "below_conduction_band_eV": 0.02, "kind": "shallow donor"}]}}}, "agreement": "The functionals r²SCAN, HSE06 and DD-RSH-CAM agree that this defect can turn positive (a donor level), and that it is stable at a charge of +1 and 0. A level counts here however deep it is, and needn't dope the crystal. The one level that can be compared is (+1/0): r²SCAN, HSE06 and DD-RSH-CAM make it shallow by the same hydrogen-like model, and differ by under 1% of the gap. These results aren't independent: the hybrids start from r²SCAN's structures and spins, or from each other's, and try no other charge, and r²SCAN takes HSE06's band edges.", "formation_energy_from_the_elements_in_mid_gap": {"about": "The guest comes from its element at 0 K, and any atom that it replaces returns to its own, so no compound limits their chemical potentials. The Fermi level is in the middle of HSE06's gap, and each method has its own lowest charge there. The elements have r²SCAN's structures and magnetic orders in each method, but for weak moments and moves worth under 0.05 eV, and any change that r²SCAN found in a larger supercell is added in each. Unless it's noted otherwise, the r²SCAN and rev-vdW-DF2 values are VASP's, shifted by our DFT code's difference from it on single points in r²SCAN. The HSE06 value comes from the same code and supercells as its levels, with no dispersion forces. The rev-vdW-DF2 value comes from single points in VASP on r²SCAN's structures and spins, at each charge within 0.5 eV of the lowest in r²SCAN. HSE06's and rev-vdW-DF2's formation energies haven't been checked against measurements.", "r²SCAN": {"program": "VASP, shifted towards our DFT code", "charge": 1, "energy_eV": 1.32}, "HSE06": {"program": "our DFT code", "charge": 1, "energy_eV": 1.29, "by_charge_with_fermi_level_at_valence_band_top_eV": {"+1": 0.74}}, "rev-vdW-DF2": {"program": "VASP, shifted towards our DFT code", "charge": 1, "energy_eV": 1.42}, "agreement": {"on_the_sign": "they agree", "spread_eV": 0.13, "spread_as_percent_of_the_mean_size": 10}}, "explaining_quantities": {"about": "These are for the first supercell, and the charges that came out stable, except those whose energy is only an estimate. Each functional relaxes from the last one's structure, and stops once it's predicted to gain under 8 meV more (16 in r²SCAN, after its first step), so distances may be a few hundredths of an Å off its own minimum, or still the last one's. One k-point can split bonds that should be equal, by as much as 6% for a soft centre in a narrow gap, and so a splitting of that size doesn't show a real distortion. A guest's move off its site may be false too. Orbitals are Kohn–Sham ones at the supercell's one k-point, which misses the band edges, and count from that functional's own valence-band top with no correction for the cell's charge, so they aren't transition levels. The nearest atoms needn't all be bonded.", "host_band_edges_on_r²SCAN's_structure_with_the_mean_potentials_aligned": {"r²SCAN": {"valence_band_top_eV": 0.0, "conduction_band_bottom_eV": 0.78}, "HSE06": {"valence_band_top_eV": -0.21, "conduction_band_bottom_eV": 0.89}}, "host_static_permittivity_in_r²SCAN_principal_values": [13.0, 13.0, 13.0], "r²SCAN": {"moments_and_shares": "within VASP's atomic spheres", "nearest_atoms_of_the_replaced_atom_Å": {"Ge": [2.4, 2.4, 2.41, 2.4]}, "by_charge": {"+1": {"no_atom_moved_in_this_functional": true, "nearest_atoms_Å": {"Ge": [2.66, 2.66, 2.67, 2.67]}, "guest_off_its_site_Å": 0.08, "largest_move_of_a_host_atom_Å": 0.31, "the_cell's_moment_μB": 0, "highest_filled_orbital": {"eV": -0.22, "percent_on_the_guest": 5}, "lowest_empty_orbital": {"eV": 1.06, "percent_on_the_guest": 10}}}}, "HSE06": {"moments_and_shares": "Hirshfeld's and Voronoi's, in our DFT code", "nearest_atoms_of_the_replaced_atom_Å": {"Ge": [2.4, 2.4, 2.41, 2.4]}, "by_charge": {"+1": {"nearest_atoms_Å": {"Ge": [2.63, 2.63, 2.65, 2.65]}, "guest_off_its_site_Å": 0.06, "largest_move_of_a_host_atom_Å": 0.29, "the_cell's_moment_μB": 0, "highest_filled_orbital": {"eV": -0.3, "percent_on_the_guest": 2}, "lowest_empty_orbital": {"eV": 1.42, "percent_on_the_guest": 4}}}}, "DD-RSH-CAM": {"moments_and_shares": "Hirshfeld's and Voronoi's, in our DFT code", "nearest_atoms_of_the_replaced_atom_Å": {"Ge": [2.4, 2.4, 2.41, 2.4]}, "by_charge": {"+1": {"no_atom_moved_in_this_functional": true, "nearest_atoms_Å": {"Ge": [2.66, 2.66, 2.67, 2.67]}, "guest_off_its_site_Å": 0.08, "largest_move_of_a_host_atom_Å": 0.31, "the_cell's_moment_μB": 0, "highest_filled_orbital": {"eV": -0.27, "percent_on_the_guest": 3}, "lowest_empty_orbital": {"eV": 1.33, "percent_on_the_guest": 3}}}}}, "structure": {"host": {"relaxed_in": "r²SCAN", "relaxed_by": "our DFT code", "cell": {"a": 5.547}, "sites": [["Ge", "4a", 0, 0, 0], ["Si", "4c", 0.25, 0.25, 0.25]], "starting_structure": "a calculated one from the Materials Project"}, "defect_in_r²SCAN": {"supercell_vectors_Å": [[-8.32, 0.0, 8.32], [0.0, 8.32, 8.32], [-8.32, 8.32, 0.0]], "the_16_nearest_atoms_from_the_guest_by_charge_Å": {"+1": [["Ge", 1.49, 1.6, -1.51], ["Ge", -1.51, 1.59, 1.49], ["Ge", -1.57, -1.47, -1.57], ["Ge", 1.56, -1.48, 1.57], ["Si", 2.81, -2.74, -0.02], ["Si", -0.02, -2.73, 2.81], ["Si", 0.0, -2.73, -2.82], ["Si", -2.82, -2.73, 0.0], ["Si", 2.79, 0.07, -2.81], ["Si", -2.8, 0.08, 2.79], ["Si", 2.81, 0.11, 2.81], ["Si", -2.82, 0.12, -2.82], ["Si", 2.79, 2.87, 0.02], ["Si", 0.02, 2.87, 2.79], ["Si", -2.8, 2.87, -0.04], ["Si", -0.04, 2.88, -2.8]]}}}, "notes": {"on all the methods": ["Charges from +1 to −1 were calculated, in a supercell of 54 atoms whose images lie 11.8 Å apart. There, at one mean-value k-point, away from Γ, VASP relaxed 34 defect structures with PBEsol, and then, with r²SCAN, the best at each charge that the defect held. A relaxation stops, often at its first step in the second functional, once it is predicted to gain under 4 meV more in the first or 8 meV in the second (16 after its first step), and that gain is counted. One that runs out of steps may have up to 50 meV left. The size correction (after Kumagai and Oba) uses a static permittivity of 13.0. Of the structures in PBEsol, 20 began from random distortions, at charges of +1, 0 and −1. Where PBEsol left other forms near the best there, the lowest few were relaxed in r²SCAN too. Next, two in PBEsol began from the best structure of a nearby charge. Of the forms from PBEsol, the best with the guest on its site was also relaxed in r²SCAN, however high it lay, at −1. That stage found no clearly lower state that is counted.", "Spin–orbit coupling is left out, and could move a level in the 6p shell of Bi by half an eV or more, though hardly one in its 6s shell.", "Only the nearest neighbours are listed, so longer bonds may be left out.", "Every value leaves out spin–orbit coupling, which in r²SCAN narrows the host's gap by 0.06 eV (7%).", "The host was relaxed with its symmetry kept. On a coarser k-mesh that both codes took, VASP's gap with the supercell's PAW files differs from our DFT code's in HSE06 by +0.009 eV (+0.9%), and in DD-RSH-CAM by +0.058 eV (+5.8%). The conduction-band bottom is set by our DFT code's gap, so depths below it from VASP's cells would change by as much against VASP's own.", "DD-RSH-CAM's share of exact exchange comes from the electronic permittivity in r²SCAN, and wasn't made self-consistent. Fitted to the screening in the random-phase approximation on r²SCAN's bands, its inverse range is 1.22 Å⁻¹.", "The search can still miss a lower structure. In 91 settled defects of a random sample, twelve further random starting structures at each charge that they held lowered the least energy at some Fermi level by over 0.1 eV in 11, in r²SCAN's first supercell. The median of those falls was 0.4 eV (17% of the gap), and the largest 1.9 eV. Counting unstable charges too, 27 of 424 states fell by over 0.1 eV. This record's values include no such further random structures.", "To scale any error here, 0.1 eV is 9.1% of this crystal's gap in HSE06. The tests and other runs of ours that the methods' notes cite mostly used earlier builds of the programs."], "on r²SCAN": ["Aligned by the mean electrostatic potential, HSE06's valence-band top lies 0.21 eV below r²SCAN's, and its conduction-band bottom 0.11 eV above r²SCAN's, whose gap is 0.78 eV with the supercell's settings. Unless it is said below, a deep level stays put while those edges move, so its depth changes by that edge's shift.", "With r²SCAN, VASP also relaxed the states that are stable or nearly so in a larger supercell, of 128 atoms whose images lie 15.7 Å apart, and corrected them likewise. That changed their energies by −0.05 eV at +1, −0.10 eV at 0 and −0.27 eV at −1. In that cell they and the perfect crystal were last relaxed with four k-points in place of one, which by itself changed their energies by up to 0.27 eV, except that a state with a trapped or a widely spread carrier kept one, and takes that change from a state without it. The results include those changes, while the structures are the first cell's. Any other charge takes the change of the nearest one that was repeated. Counting from the valence-band top, the first cell alone gave (+1/0) shallow, about 0.022 eV from the conduction-band bottom by a hydrogen-like model.", "The level (+1/0) is shallow: no deeper state of its electron was found by a search that began in PBEsol, and a hydrogen-like model with a calculated band mass of 0.28 free-electron masses binds it by roughly 0.022 eV. No negative state was found to be stable in the gap (though −1 misses by under 0.01 eV).", "At a charge of +1, it has 4 Ge at 2.66 Å, where Si had 4 Ge at 2.40 Å.", "At a charge of −1 it or the atoms near it can rearrange, but the best such structure that was found misses being stable by 0.00 eV where it comes nearest: it has 4 Ge at 2.71 to 3.11 Å, where Si had 4 Ge at 2.40 Å, and lies 0.6 Å off the site, and one Ge atom has moved 1.3 Å away from the defect's site.", "These energies put the crystal 14 meV per atom above its competing phases of other formulas, which is within the functional's error, so it is taken as level with them, which narrows the chemical potentials' range or fixes them.", "The chemical potentials rest on energies at 0 K in r²SCAN, by our DFT code, of the elements, the host and any competing phases, each relaxed within its symmetry and searched for lower magnetic states in small cells. Those phases were picked from lists of known and predicted crystals by earlier calculations and learned potentials' estimates, so one may have been missed. Unmeasured cells that seem to be only the host with a little of the guest weren't counted."], "on HSE06": ["Our DFT code then relaxed the perfect cell and three of the defect's structures in HSE06, on the same lattice. The perfect cell's atoms hardly moved. The valence-band top is the perfect cell's highest level, moved by HSE06's step from its k-point to the true top, and the gap of 1.1 eV is HSE06's by our DFT code.", "At each structure's end our DFT code searched for a lower electronic state, with the net spin free. The atoms were held in that search, so it can miss a state that is lower only once they have moved. For the states that count it found none more than 0.03 eV lower.", "With r²SCAN, VASP also relaxed the states that are stable or nearly so in a larger supercell, of 128 atoms whose images lie 15.7 Å apart, and corrected them likewise. That changed their energies by −0.05 eV at +1, −0.10 eV at 0 and −0.27 eV at −1. In that cell they and the perfect crystal were last relaxed with four k-points in place of one, which by itself changed their energies by up to 0.27 eV, except that a state with a trapped or a widely spread carrier kept one, and takes that change from a state without it. HSE06 wasn't run in that cell, and its energies at those charges are given the same changes. Any other charge takes the change of the nearest one that was repeated.", "As the Fermi level rises through the gap, the defect's charge goes from +1 to 0. (+1/0) is shallow: no deeper state of its electron was found, and a hydrogen-like model with a calculated band mass of 0.28 free-electron masses binds it by roughly 0.022 eV. No negative state was found to be stable in the gap (though the crossing (+1/−1) lies only 0.01 eV inside the conduction band).", "Counting from the valence-band top, the study from r²SCAN's energies, in the same gap, has (+1/0) shallow, about 0.022 eV from the conduction-band bottom by a hydrogen-like model.", "At a charge of +1, it has 4 Ge at 2.64 Å, where Si had 4 Ge at 2.40 Å.", "At a charge of −1 it can rearrange, but the best such structure that was found misses being stable by 0.04 eV where it comes nearest: it has 4 Ge at 2.70 to 3.08 Å, where Si had 4 Ge at 2.40 Å, and lies 0.6 Å off the site, and one Ge atom has moved 1.3 Å away from the defect's site.", "The defect's own relaxation in HSE06 gained 0.00 eV at +1, 0.01 eV at 0 and 0.01 eV at −1.", "A shallow level's depth isn't the hybrid's own, since the model takes the mass and permittivity that the study in r²SCAN used."], "on DD-RSH-CAM": ["Our DFT code then relaxed the perfect cell and three of the defect's structures in DD-RSH-CAM, on the same lattice. The perfect cell's atoms hardly moved. The valence-band top is the perfect cell's highest level, moved by DD-RSH-CAM's step from its k-point to the true top, and the gap of 1.0 eV is DD-RSH-CAM's by our DFT code. DD-RSH-CAM's share of exact exchange falls from 100% at short range to 8% at long range, which is the inverse of the crystal's electronic permittivity, and is half way between at 0.4 Å.", "At each structure's end our DFT code searched for a lower electronic state, with the net spin free. The atoms were held in that search, so it can miss a state that is lower only once they have moved. For the states that count it found none more than 0.03 eV lower.", "With r²SCAN, VASP also relaxed the states that are stable or nearly so in a larger supercell, of 128 atoms whose images lie 15.7 Å apart, and corrected them likewise. That changed their energies by −0.05 eV at +1, −0.10 eV at 0 and −0.27 eV at −1. In that cell they and the perfect crystal were last relaxed with four k-points in place of one, which by itself changed their energies by up to 0.27 eV, except that a state with a trapped or a widely spread carrier kept one, and takes that change from a state without it. DD-RSH-CAM wasn't run in that cell, and its energies at those charges are given the same changes. Any other charge takes the change of the nearest one that was repeated.", "As the Fermi level rises through the gap, the defect's charge goes from +1 to 0. (+1/0) is shallow: no deeper state of its electron was found, and a hydrogen-like model with a calculated band mass of 0.28 free-electron masses binds it by roughly 0.022 eV. No negative state was found to be stable in the gap (though −1 misses by under 0.01 eV).", "Counting from the valence-band top, the study from r²SCAN's energies, in HSE06's gap of 1.1 eV, has (+1/0) shallow, about 0.022 eV from the conduction-band bottom by a hydrogen-like model.", "At a charge of +1, it has 4 Ge at 2.66 Å, where Si had 4 Ge at 2.40 Å.", "At a charge of −1 it can rearrange, but the best such structure that was found misses being stable by 0.00 eV where it comes nearest: it has 4 Ge at 2.71 to 3.07 Å, where Si had 4 Ge at 2.40 Å, and lies 0.6 Å off the site, and one Ge atom has moved 1.3 Å away from the defect's site.", "The defect's own relaxation in DD-RSH-CAM gained 0.00 eV at +1, 0.00 eV at 0 and 0.01 eV at −1.", "A shallow level's depth isn't the hybrid's own, since the model takes the mass and permittivity that the study in r²SCAN used."]}, "run_times": ["HSE06 single point, with a search for lower states, in our DFT code (54 atoms): 113 s on 8 vCPUs (AMD EPYC).", "HSE06 relaxation, with a search for lower states, in our DFT code (54 atoms): 66 s on 8 vCPUs (AMD EPYC).", "HSE06 band edges of the host in our DFT code (2 atoms): 5 s on 16 vCPUs (AMD EPYC).", "HSE06 relaxation, with a search for lower states, in our DFT code, 3 runs (54 atoms): 16 to 21 s each on one H200.", "DD-RSH-CAM single point, with a search for lower states, in our DFT code (54 atoms): 104 s on 8 vCPUs (AMD EPYC).", "DD-RSH-CAM relaxation, with a search for lower states, in our DFT code (54 atoms): 64 s on 8 vCPUs (AMD EPYC).", "DD-RSH-CAM band edges of the host in our DFT code (2 atoms): 7 s on 16 vCPUs (AMD EPYC).", "DD-RSH-CAM relaxation, with a search for lower states, in our DFT code, 2 runs (54 atoms): 16 to 22 s each on one H200.", "DD-RSH-CAM relaxation, with a search for lower states, in our DFT code (54 atoms): 18 s on one H100.", "HSE06 single point of a reference in our DFT code, 2 runs (2 atoms): 7 to 16 s each on 8 vCPUs (AMD EPYC).", "r²SCAN single point, with a search for lower states, in our DFT code, 2 runs (54 atoms): 35 to 47 s each on 8 vCPUs (AMD EPYC, Intel Xeon).", "r²SCAN single point of a reference in our DFT code, 2 runs (2 atoms): 2 to 6 s each on 8 vCPUs (AMD EPYC)."]}